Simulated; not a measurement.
{"formula": "Na3Al2As3", "space_group": "Cmcm", "property": "electric field gradients and quadrupole couplings", "method": {"name": "r²SCAN", "program": "dft", "known_error": "In our tests on 74 crystals, 83 quadrupole couplings of various elements lay typically 10% from the measured ones, and within 25% four times in five, though small ones can be far off."}, "notes": ["The gradients are for atoms at rest. Vzz is the tensor's principal value of largest size. A coupling is the size of eQVzz/h, for the isotope's tabulated quadrupole moment Q (Stone, IAEA, INDC(NDS)-0833, 2021). A site's number counts its element's sites in the structure's order.", "The remaining notes are on the crystal's structure and ground state.", "The gap in r²SCAN is typically 20 to 30% too narrow, by our tests."], "caution": "Some of these results are doubtful; see the notes after them.", "values": {"sites": {"Na1": {"Vzz_1e21_V_per_m2": 1.31, "asymmetry": 0.94, "isotope": "23Na", "quadrupole_coupling_size_MHz": 3.28, "highest_NQR_line_MHz": 1.87}, "Na2": {"Vzz_1e21_V_per_m2": -0.61, "asymmetry": 0.1, "isotope": "23Na", "quadrupole_coupling_size_MHz": 1.54, "highest_NQR_line_MHz": 0.773}, "Al": {"Vzz_1e21_V_per_m2": -2.35, "asymmetry": 0.43, "isotope": "27Al", "quadrupole_coupling_size_MHz": 8.32, "highest_NQR_line_MHz": 2.41}, "As1": {"Vzz_1e21_V_per_m2": -4.14, "asymmetry": 0.16, "Vzz_axis": "along b", "isotope": "75As", "quadrupole_coupling_size_MHz": 31.2, "highest_NQR_line_MHz": 15.7}, "As2": {"Vzz_1e21_V_per_m2": -8.09, "asymmetry": 0.07, "Vzz_axis": "at 85° to its shortest bond (to Al)", "isotope": "75As", "quadrupole_coupling_size_MHz": 60.8, "highest_NQR_line_MHz": 30.4}}}, "structure": {"cell": {"a": 17.953, "b": 6.938, "c": 6.002}, "sites": [["Na", "4c", 0, 0.1229, 0.25], ["Na", "8g", 0.1865, 0.8502, 0.25], ["Al", "8e", 0.4131, 0, 0], ["As", "4c", 0, 0.6987, 0.25], ["As", "8g", 0.152, 0.2827, 0.25]], "relaxed_in": "r²SCAN", "starting_structure": "a guess, made by putting other elements into another crystal's structure, and relaxing or resizing it with learned potentials"}, "ground_state": {"method": "r²SCAN", "program": "dft", "energy_above_hull_meV_per_atom": 0, "magnetic_order": "none"}, "notes_on_the_results": {"notes": ["By Löwdin's projections, As1's p orbital along the axis of Vzz holds 1.47 electrons, and the two across it 1.29 each on average; As2's p orbital along the axis of Vzz holds 1.59 electrons, and the two across it 1.35 each on average. These counts move charge from anions to cations, so they compare only between sites with like neighbours, and to about 0.03 electron. In our tests such counts followed large changes of a gradient, but not always those of about 10%.", "Where the asymmetry is near 1, Vzz's sign and axis say little."]}, "run_times": {"this_property": ["r²SCAN single point with electric field gradients (16 atoms, 120 k-points): 44 s on 4 vCPUs (Intel Xeon).", "r²SCAN single point (16 atoms, 120 k-points): 41 s on 4 vCPUs (Intel Xeon).", "Together these used 5.7 vCPU-minutes."]}}